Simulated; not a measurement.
{"formula": "Fe6Co2N", "space_group": "I4/mmm", "property": "Bader charges", "method": {"name": "r²SCAN, with Bader's analysis of the density", "program": "our DFT code", "known_error": "In our tests on over 100 crystals, our DFT code's and VASP's mean charges of an element differed by 0.01 e in the median, and by about 0.3 e at most, in perchlorates, where our DFT code's match a calculation with all the electrons."}, "notes": ["Sites are numbered by element in the order of the structure's list, and are given only where an element's atoms differ by 0.05 e or more.", "A Bader charge is not an oxidation state: in a salt it's usually smaller, and in an alloy it also counts how the atoms share the space.", "Our own script averages the atoms' charges, and gives any maximum of the density on a bond between two like atoms of a non-metal or metalloid to those atoms.", "Electrons between the atoms, as in an electride, count as an atom's unless the density has a maximum there.", "The remaining notes are on the crystal's structure and ground state.", "r²SCAN can give a metal moments that are too large, or that the real one lacks, and can choose the wrong order."], "values": {"mean_charges_e": {"Fe": 0.31, "Co": -0.2, "N": -1.49}, "charges_of_unlike_sites_e": {"Fe1": 0.18, "Fe2": 0.38}, "mean_basin_volumes_Å3": {"Fe": 11.1, "Co": 13.0, "N": 8.5}}, "structure": {"cell": {"a": 5.746, "c": 6.107}, "sites": [["Fe", "4e", 0, 0, 0.2985], ["Fe", "8h", 0.2425, 0.2425, 0], ["Co", "4d", 0, 0.5, 0.25], ["N", "2a", 0, 0, 0]], "relaxed_in": "r²SCAN", "starting_structure": "a calculated one from the Open Quantum Materials Database"}, "ground_state": {"method": "r²SCAN", "program": "our DFT code", "energy_above_hull_meV_per_atom": 67, "magnetic_order": "ferromagnetic"}, "run_times": {"this_property": ["Our DFT code, r²SCAN single point with Bader charges (9 atoms, 864 k-points, spin-polarised): 1.8 min on 4 vCPUs (Intel Xeon)."]}}